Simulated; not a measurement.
{"formula": "Na3LiPb2O6", "space_group": "C2/m", "property": "spin–orbit splittings at the band edges", "method": {"name": "r²SCAN with spin–orbit coupling", "program": "dft", "known_error": "In our tests on 11 semiconductors with no atom heavier than tellurium, r²SCAN's split-off energies were typically 5% under the measured ones (in Carrier and Wei, arXiv:cond-mat/0403409), while its gaps are usually too narrow, and its spin splittings have had only one test against measurement (Sakano et al., arXiv:1205.3005)."}, "notes": ["The bands, and so the gap, were made self-consistent with spin–orbit coupling, with no atom moved.", "The crystal has an inversion, which with time reversal keeps every level twofold, so no band's spins are split.", "Coordinates of k are in the reciprocal axes of the conventional cell.", "The remaining notes are on the crystal's structure and ground state.", "The gap in r²SCAN is typically 20 to 30% too narrow, by our tests."], "values": {"r²SCAN_gap_without_the_coupling_eV": 1.91, "r²SCAN_gap_with_the_coupling_eV": 1.9, "valence_top_at": "zone-boundary point k = (0, 0, 0.5)", "conduction_bottom_at": "Γ", "valence_spin_splitting_meV": 0, "valence_spin_splitting_coefficient_α_eV_Å": 0, "conduction_spin_splitting_meV": 0, "conduction_spin_splitting_coefficient_α_eV_Å": 0}, "structure": {"cell": {"a": 5.627, "b": 9.75, "c": 5.76, "beta": 108.86}, "sites": [["Na", "2a", 0, 0, 0], ["Na", "4g", 0, 0.3418, 0], ["Li", "2d", 0, 0.5, 0.5], ["Pb", "4h", 0, 0.1672, 0.5], ["O", "4i", 0.2281, 0, 0.7188], ["O", "8j", 0.2466, 0.3272, 0.7205]], "relaxed_in": "r²SCAN", "starting_structure": "a calculated one from the Open Quantum Materials Database"}, "ground_state": {"method": "r²SCAN", "program": "dft", "energy_above_hull_meV_per_atom": 0, "magnetic_order": "none"}, "notes_on_the_results": {"notes": ["Without the coupling, neither edge is a threefold level that lies clear of the other bands, so no split-off energy is given."]}, "run_times": {"this_property": ["r²SCAN+SOC single point with band energies (12 atoms, 4×4×4 k-mesh, with a search for the band edges over many further k-points): 8 s on 16 vCPUs (AMD EPYC)."]}}